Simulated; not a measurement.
{"formula": "PbVF5", "space_group": "I4/m", "property": "band gap", "method": {"name": "HSE06, without phonons or spin–orbit coupling, but for the values that name the coupling", "program": "dft", "known_error": "In our tests on 44 magnetic insulators of 3d metals, HSE06 missed the measured gap, mostly an edge of absorption, by 0.7 eV on average, and was usually too wide."}, "notes": ["Excitations within a partly filled d shell can absorb light far below this gap.", "That is with the moments along c, and is only an estimate, since a magnet's band edges may be other states in the two methods.", "Coordinates of k are in the reciprocal axes of the conventional cell.", "The remaining notes are on the crystal's structure and ground state.", "r²SCAN+U can choose the wrong magnetic order, or give one to a crystal that really has none."], "caution": "The crystal's structure or ground state is in some doubt; see the notes after the results.", "values": {"band_gap_eV": 2.87, "gap_type": "direct", "valence_top_at": "zone-boundary point k = (0.5, 0.5, 0.5)", "conduction_bottom_at": "zone-boundary point k = (0.5, 0.5, 0.5)", "least_direct_gap_eV": 2.87, "band_gap_with_spin_orbit_eV": 2.83, "sizes_of_the_largest_moments_within_atomic_spheres_μB": {"V": 1.52}}, "structure": {"cell": {"a": 14.566, "c": 7.528}, "sites": [["Pb", "8h", 0.0495, 0.2228, 0], ["Pb", "8h", 0.2616, 0.4179, 0], ["V", "4c", 0, 0.5, 0], ["V", "4e", 0, 0, 0.2515], ["V", "8h", 0.1847, 0.6643, 0], ["F", "2a", 0, 0, 0], ["F", "2b", 0, 0, 0.5], ["F", "4d", 0, 0.5, 0.25], ["F", "8h", 0.0611, 0.3828, 0], ["F", "8h", 0.1288, 0.5401, 0], ["F", "8h", 0.2186, 0.2581, 0], ["F", "16i", 0.0411, 0.8752, 0.2459], ["F", "16i", 0.0961, 0.7059, 0.1751], ["F", "16i", 0.1164, 0.2349, 0.3234]], "relaxed_in": "r²SCAN+U (U = 1 eV on V)", "starting_structure": "a calculated one from the Materials Cloud three-dimensional crystals database, as copied in the data set Massive Atomic Diversity"}, "ground_state": {"method": "r²SCAN+U", "program": "dft", "energy_above_hull_meV_per_atom": 17, "band_gap_eV": 1.04, "band_gap_with_spin_orbit_eV": 1.0, "magnetic_order": "ferrimagnetic", "kind_of_order_is_decided_in_this_method": false}, "notes_on_the_results": {"notes": ["Both edges belong to the minority spin.", "The valence bands are as high at a point near k = (0, 0, 0.49), to within 0.01 eV.", "The gap with spin–orbit coupling is HSE06's, less the 0.04 eV that the coupling takes from the gap in r²SCAN+U on this structure.", "The remaining notes are on the crystal's structure and ground state.", "The magnetic order is undecided, since the lowest states are too close to rank with confidence."]}, "run_times": {"this_property": ["HSE06 single point with band energies (56 atoms, 3×3×3 k-mesh, bands at 2 k-points, spin-polarised): 4.3 min on 32 vCPUs (AMD EPYC)."]}}